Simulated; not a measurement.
{"formula": "Y3Rh4In", "space_group": "R-3m", "property": "optical response and colour of a metal", "method": {"name": "r²SCAN", "program": "dft", "known_error": "In our tests on 21 metals, its reflectance near 633 nm missed the measured one by 4 percentage points in the median, but by 19 to 28 in copper, TiN and AuAl₂, and in an earlier test by 38 in VN."}, "notes": ["The spectrum is that of independent particles, without local fields or spin–orbit coupling. The free electrons' damping isn't calculated, but taken as 0.1 eV. The transitions between bands are smeared by 0.1 eV, and their lifetimes, which would smooth peaks and dips, are left out.", "A reflectance is a flat surface's at normal incidence, and the colour is that of its mirror reflection in daylight. They and ε are means over polarisations. The film is free-standing and has that mean ε, and the sunlight is AM1.5G. The sphere is far smaller than the wavelength, and a value for a range is a mean over photon energy. The dip is the lowest clear local minimum from 390 to 750 nm, and its place is only rough.", "The lowest plasmon is taken as the first energy at which ε₁ rises through zero with an ε₂ under 2, or under 5 if that zero is sharp. The strongest peak of energy loss can lie far higher. Over 8 eV ε₁ often grazes zero, so the plasmon can be many eV wide, and another zero could have counted. Its energy hasn't been tested against measurement."], "caution": "The crystal's structure or ground state is in some doubt; see the notes after the results.", "structure": {"cell": {"a": 4.755, "c": 23.229}, "sites": [["Y", "3a", 0, 0, 0], ["Y", "6c", 0, 0, 0.2449], ["Rh", "6c", 0, 0, 0.124], ["Rh", "6c", 0, 0, 0.3761], ["In", "3b", 0, 0, 0.5]], "relaxed_in": "r²SCAN", "starting_structure": "a guess, made by putting other elements into another crystal's structure, and relaxing or resizing it with learned potentials"}, "values": {"unscreened_plasma_energy_of_free_electrons_eV": 3.76, "polarisation_of_plasmon_and_onset": "none, as they are those of the mean ε", "lowest_plasmon_eV": 11.85, "interband_onset_eV": null, "reflectance_percent": {"450 nm": 38, "550 nm": 41, "633 nm": 50, "650 nm": 52}, "permittivity_at_633_nm": {"ε1": -2.9, "ε2": 11}, "dip_in_reflectance": {"wavelength_nm": 420, "reflectance_percent": 37}, "interband_ε2": {"0.5 eV": 91, "0.75 eV": 48, "1 eV": 36, "1.25 eV": 24, "1.5 eV": 16, "2 eV": 11, "3 eV": 10, "5 eV": 11}, "plasmonic_quality_−ε1/ε2_at_633_nm": 0.27, "colour_CIELAB": {"L*": 71, "a*": 5, "b*": 6, "C*": 8}, "sunlight_absorbed_by_an_opaque_piece_percent": 43, "daylight_through_a_10_nm_film_percent": 40, "width_of_hyperbolic_range_eV": 0.0, "absorption_of_a_small_sphere_in_water_um2_per_um3": {"400 to 700 nm": 21, "700 to 1350 nm": 6.5}, "mean_interband_ε2_from_800_to_2500_nm": 39}, "ground_state": {"method": "r²SCAN", "program": "dft", "energy_above_hull_meV_per_atom": 17, "magnetic_order": "none"}, "notes_on_the_results": {"notes": ["The mean ε₁ first rises through zero at 2.23 eV, but with an ε₂ of 9.9 that is too damped to count as a plasmon. The lowest zero that is sharp, or has little loss, is the plasmon at 11.85 eV.", "Up to 8 eV, the mean ε₂ of the transitions between bands has a local peak of 12 at 4.8 eV. It is already over 1 at 0.3 eV, the lowest energy that is looked at, so no onset is given. A clear window, in which it stays under 1 just above the plasmon, is looked for only where the plasmon lies under 5 eV.", "The absorption of a small sphere of it in water has no strong, clear peak between 0.5 and 5 eV, but rises to 45 μm² per μm³ by 5 eV. The sphere's plasmon needs ε₁ near −3.5 and a small ε₂.", "From 4.87 eV to 4.96 eV, ε₁ is negative for one polarisation and positive for another. But to count as hyperbolic it has to be larger in size than ε₂ in both, and no such range is 0.05 eV wide. Within that stretch it comes nearest at 4.93 eV, where ε is −0.40 + 11i across c and 0.45 + 12i along c.", "The remaining notes are on the crystal's structure and ground state.", "Learned potentials relaxed some other structures of this formula and put them higher, and DFT didn't calculate them, so one may still be lower."]}, "run_times": {"this_property": ["r²SCAN single point with independent-particle optics (8 atoms, 500 k-points, 139 bands, k·p interpolation between the k-points): 94 s on 4 vCPUs (AMD EPYC)."]}}